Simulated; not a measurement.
{"formula": "Nb2PtAl", "space_group": "P4/mmm", "property": "Bader charges", "method": {"name": "r²SCAN, with Bader's analysis of the density", "program": "our DFT code", "known_error": "In our tests on over 100 crystals, our DFT code's and VASP's mean charges of an element differed by 0.01 e in the median, and by about 0.3 e at most, in perchlorates, where our DFT code's match a calculation with all the electrons."}, "notes": ["A Bader charge is not an oxidation state: in a salt it's usually smaller, and in an alloy it also counts how the atoms share the space.", "Our own script averages the atoms' charges, and gives any maximum of the density on a bond between two like atoms of a non-metal or metalloid to those atoms.", "Electrons between the atoms, as in an electride, count as an atom's unless the density has a maximum there.", "The values leave out spin–orbit coupling."], "structure": {"cell": {"a": 3.841, "c": 4.422}, "sites": [["Nb", "2e", 0, 0.5, 0.5], ["Pt", "1a", 0, 0, 0], ["Al", "1c", 0.5, 0.5, 0]], "relaxed_in": "r²SCAN", "starting_structure": "a calculated one from the Alexandria database"}, "values": {"mean_charges_e": {"Nb": 0.65, "Pt": -2.33, "Al": 1.03}, "mean_basin_volumes_Å3": {"Nb": 15.1, "Pt": 25.1, "Al": 9.9}}, "ground_state": {"method": "r²SCAN", "program": "our DFT code", "energy_above_hull_meV_per_atom": 80, "magnetic_order": "none"}, "run_times": {"this_property": ["Our DFT code, r²SCAN single point with Bader charges (4 atoms, 3,168 k-points): 14 s on 4 vCPUs (AMD EPYC)."]}}